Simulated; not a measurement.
{"formula": "Be2SnGeAs4", "space_group": "I-4", "property": "band gap", "method": {"name": "HSE06, without phonons or spin–orbit coupling, but for the values that name the coupling", "program": "dft", "known_error": "In our tests on 150 semiconductors to which it gave 1 to 4 eV, HSE06 missed the measured gap by 0.3 eV on average, and was up to about 1 eV too narrow in ionic ones."}, "notes": ["HSE06's band edges were sought on its k-mesh, at points where the ground state's bands lie at or near their edges, and where its own levels pointed to a narrower gap. So a place that symmetry doesn't fix is usually taken from those bands, and is only rough.", "The change that spin–orbit coupling makes to the gap is from HSE06 made self-consistent with it.", "In our tests on 16 gaps under 4 eV, HSE06 with the coupling was 0.2 eV narrower than measured on average, and it can be 1 eV narrower in an ionic crystal.", "Coordinates of k are in the reciprocal axes of the conventional cell."], "structure": {"cell": {"a": 5.509, "c": 11.078}, "sites": [["Be", "2a", 0, 0, 0], ["Be", "2c", 0, 0.5, 0.25], ["Sn", "2b", 0, 0, 0.5], ["Ge", "2d", 0, 0.5, 0.75], ["As", "8g", 0.21, 0.2363, 0.1298]], "relaxed_in": "r²SCAN", "starting_structure": "a calculated one from the Open Quantum Materials Database"}, "values": {"band_gap_eV": 1.3, "gap_type": "indirect", "valence_top_at": "Γ", "conduction_bottom_at": "near k = (0, 0, 0.83)", "least_direct_gap_eV": 1.61, "least_direct_gap_at": "Γ", "band_gap_with_spin_orbit_eV": 1.18, "least_direct_gap_with_spin_orbit_eV": 1.49}, "ground_state": {"method": "r²SCAN", "program": "dft", "energy_above_hull_meV_per_atom": 11, "band_gap_eV": 0.94, "band_gap_with_spin_orbit_eV": 0.83, "magnetic_order": "none"}, "run_times": {"this_property": ["HSE06 single point with band energies, 2 runs (8 atoms): 12 s (3×3×3 k-mesh, bands at 1 k-point) and 37 s (5×5×5 k-mesh, bands at 2 k-points) on 16 vCPUs (AMD EPYC).", "HSE06+SOC single point with band energies (8 atoms, 3×3×3 k-mesh, bands at 1 k-point): 56 s on 16 vCPUs (AMD EPYC).", "Together these used 28 vCPU-minutes."]}}